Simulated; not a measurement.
{"formula": "Na3PuV2Se6", "space_group": "C2/m", "property": "electric field gradients and quadrupole couplings", "method": {"name": "r²SCAN", "program": "dft", "known_error": "In our tests on 74 crystals, none a known magnet or with a U, 83 quadrupole couplings lay typically 10% from the measured ones, but small ones can be far off, and in four salts with nearly degenerate d orbitals Fe's Mössbauer splittings were mostly 1.6 to 3 times too large."}, "notes": ["The gradients are for atoms at rest. Vzz is the tensor's principal value of largest size. A coupling is the size of eQVzz/h, for the isotope's tabulated quadrupole moment Q (Stone, IAEA, INDC(NDS)-0833, 2021). A site's number counts its element's sites in the structure's order.", "Spin–orbit coupling is left out, which can move the gradients at and beside Pu. In our tests it moved some heavy elements' by next to nothing, and Bi's in Bi₂Se₃ by over half.", "The gradients are those of the magnetic state, whose order, uneven filling of the orbitals or slight distortion can give a site a gradient or an asymmetry that the structure's symmetry forbids. Where it makes a site's atoms differ, the largest is given. An NQR line leaves out the hyperfine field of that order, which would split it.", "The remaining notes are on the crystal's structure and ground state.", "A partly filled 5f shell has several states in r²SCAN, and a calculation can end in one that is up to 0.1 eV per atom above the lowest, with another gap and another ranking of the magnetic orders.", "r²SCAN puts the filled 5f levels of plutonium too high and the empty ones too low, so the real gap may be much wider than r²SCAN's.", "The ground state's two gaps alone don't show whether spin–orbit coupling has inverted the bands.", "r²SCAN can choose the wrong magnetic order, or give one to a crystal that really has none."], "caution": "Some of these results are doubtful; see the notes after them.", "structure": {"cell": {"a": 6.704, "b": 11.687, "c": 7.278, "beta": 108.22}, "sites": [["Na", "2a", 0, 0, 0], ["Na", "4g", 0, 0.3391, 0], ["Pu", "2d", 0, 0.5, 0.5], ["V", "4h", 0, 0.1663, 0.5], ["Se", "4i", 0.2161, 0, 0.7169], ["Se", "8j", 0.2496, 0.179, 0.2847]], "relaxed_in": "r²SCAN", "starting_structure": "a calculated one from the Alexandria database"}, "values": {"sites": {"Na1": {"Vzz_1e21_V_per_m2": -0.65, "asymmetry": 0.06, "Vzz_axis": "towards a neighbouring Se", "isotope": "23Na", "quadrupole_coupling_size_MHz": 1.64, "highest_NQR_line_MHz": 0.819}, "Na2": {"Vzz_1e21_V_per_m2": -0.38, "asymmetry": 0.84, "Vzz_axis": "at 41° to its shortest bond (to Se)", "isotope": "23Na", "quadrupole_coupling_size_MHz": 0.95, "highest_NQR_line_MHz": 0.528}, "Pu": {"Vzz_1e21_V_per_m2": null}, "V": {"Vzz_1e21_V_per_m2": -0.33, "asymmetry": 0.27, "isotope": "51V", "quadrupole_coupling_size_MHz": 0.419, "highest_NQR_line_MHz": 0.089}, "Se1": {"Vzz_1e21_V_per_m2": -4.2, "asymmetry": 0.13}, "Se2": {"Vzz_1e21_V_per_m2": -3.59, "asymmetry": 0.36}}}, "ground_state": {"method": "r²SCAN", "program": "dft", "energy_above_hull_meV_per_atom": 6, "magnetic_order": "ferromagnetic"}, "notes_on_the_results": {"notes": ["In 10²¹ V/m², Vzz comes out as +10.1 (asymmetry 0.58) at Pu. That isn't given as a value, since the f shell may be partly filled, and this calculation can't be relied on for which of its orbitals are filled.", "Where the asymmetry is near 1, Vzz's sign and axis say little.", "The remaining notes are on the crystal's structure and ground state.", "The ground state's moments on plutonium are the spins alone, without the orbital moments that spin–orbit coupling brings. The real moments on plutonium, and their order, may be quite different, or they may vanish."]}, "run_times": {"this_property": ["r²SCAN single point with electric field gradients (12 atoms, 160 k-points, spin-polarised): 4.6 min on 16 vCPUs (Intel Xeon)."]}}